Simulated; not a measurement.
{"formula": "Ba2MgAu4Sn3", "space_group": "P-4m2", "property": "orbital make-up of the electronic states", "method": {"name": "r²SCAN, with Löwdin's projections of the states", "program": "our DFT code", "known_error": "In our tests on 61 crystals, our DFT code and VASP agreed within 0.05 eV on a centre and 1 point on a share nine times in ten, but another choice of orbitals often changes a share by 10 to 60% of itself, and typically moves a centre by 0.1 eV, or by 0.3 for an early metal's d and 0.7 for a metal's p."}, "notes": ["Our DFT code projects the states on free atoms' orbitals, made orthogonal by Löwdin's method, and our own script averages over energy, so counts and shares are approximate.", "A shell's centre is the mean energy of the middle 80% of its filled states, over all its element's atoms, and its marks are the means around their 10% and 90% points. Its count includes its share of the bonds, so a formally empty shell has one too.", "Energies are from the Fermi level, and states are counted down to −12 eV, or −17 for Ba 5p, Sn 5s and Sn 5p. A shell may have gaps between its marks, so its centre is a mean and needn't be a level. Weight in a distant band can pull a mark far out, and the centre too.", "Densities of states are of both spins, and are converged to about 5%, except beside narrow peaks and in dips. Those at the Fermi level are averaged over about 0.1 eV, so beside a steep edge they take in its tail.", "The rest of the states lies in shells that aren't named, such as most elements' outer s, or in no orbital, as between the atoms. Most metals' empty p shells aren't projected on, so their neighbours' counts and shares take in part of that weight.", "The empty d shell of Ba is projected on for the shares, and not for the counts.", "The d shell of Ba is wide enough to take in part of the neighbours' states, so its weight at the Fermi level can be too high.", "These states are calculated without spin–orbit coupling, which would split Au 5d, Ba 5p and Sn 5p."], "structure": {"cell": {"a": 4.817, "c": 11.159}, "sites": [["Ba", "2g", 0, 0.5, 0.2596], ["Mg", "1a", 0, 0, 0], ["Au", "1c", 0.5, 0.5, 0.5], ["Au", "1d", 0, 0, 0.5], ["Au", "2g", 0, 0.5, 0.8756], ["Sn", "1b", 0.5, 0.5, 0], ["Sn", "2g", 0, 0.5, 0.6278]], "relaxed_in": "r²SCAN", "starting_structure": "a calculated one from the Alexandria database"}, "values": {"filled_shells": {"Ba 5p": {"electrons_per_atom": 6.0, "centre_eV": -13.73, "lower_mark_eV": -13.8, "upper_mark_eV": -13.3}, "Au 5d": {"electrons_per_atom": 9.7, "centre_eV": -4.85, "lower_mark_eV": -5.6, "upper_mark_eV": -3.7}, "Sn 5s": {"electrons_per_atom": 1.7, "centre_eV": -7.38, "lower_mark_eV": -9.1, "upper_mark_eV": -2.3}, "Sn 5p": {"electrons_per_atom": 3.4, "centre_eV": -2.71, "lower_mark_eV": -5.9, "upper_mark_eV": -0.4}}, "states_at_the_fermi_level_per_eV_per_atom": 0.39, "mean_states_per_eV_per_atom_in_ranges_from_the_fermi_level": {"−1.5 to 0 eV": 0.47, "−0.3 to 0 eV": 0.42, "0 to 0.3 eV": 0.43, "0 to 1.5 eV": 0.35}, "shares_at_the_fermi_level_percent": {"Sn 5p": 39, "Ba 5d": 28, "Au 5d": 9, "Sn 5s": 3, "the rest": 21}, "states_at_the_fermi_level_per_eV_per_atom_of_its_element": {"Ba 5d": 0.55, "Au 5d": 0.088, "Sn 5s": 0.037, "Sn 5p": 0.52}}, "ground_state": {"method": "r²SCAN", "program": "our DFT code", "energy_above_hull_meV_per_atom": 13, "magnetic_order": "none"}, "notes_on_the_results": {"notes": ["Within 1.5 eV of the Fermi level the density of states, per eV and atom and averaged over about 0.1 eV, is highest (0.62) at −0.75 eV. It stays above half of that from −2.08 to +0.97 eV, which reaches beyond those 1.5 eV. Within 1.5 eV of the Fermi level it is lowest (0.23) at +1.40 eV."]}, "run_times": {"this_property": ["Our DFT code, r²SCAN single point with density of states, 2 runs (10 atoms, 256 k-points, 1,176-point k-mesh for the density of states): 45 to 57 s each on 16 vCPUs.", "Of these, the runs added for the analysis of the shells (methods run: r²SCAN) used 12 vCPU-minutes.", "Of these, the runs added for the analysis of the Fermi level (methods run: r²SCAN) used 15 vCPU-minutes.", "A calculation may also rest on runs that weren't added for it."]}}